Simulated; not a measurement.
{"formula": "KLaSe2", "space_group": "R-3m", "property": "electric field gradients and quadrupole couplings", "method": {"name": "r²SCAN+rVV10", "program": "dft", "known_error": "In our tests on 74 crystals, 83 quadrupole couplings of various elements lay typically 10% from the measured ones, and within 25% four times in five, though small ones can be far off."}, "notes": ["The gradients are for atoms at rest. Vzz is the tensor's principal value of largest size. A coupling is the size of eQVzz/h, for the isotope's tabulated quadrupole moment Q (Stone, IAEA, INDC(NDS)-0833, 2021).", "The remaining notes are on the crystal's structure and ground state.", "The gap in r²SCAN+rVV10 is typically 20 to 30% too narrow, by our tests."], "structure": {"cell": {"a": 4.417, "c": 22.6}, "sites": [["K", "3a", 0, 0, 0], ["La", "3b", 0, 0, 0.5], ["Se", "6c", 0, 0, 0.2386]], "relaxed_in": "r²SCAN+rVV10", "starting_structure": "a calculated one, made by putting other elements into a structure from the Materials Project or the Crystallography Open Database and relaxing it with the learned potential PET-OMat"}, "values": {"sites": {"K": {"Vzz_1e21_V_per_m2": -0.87, "asymmetry": 0.0, "isotope": "39K", "quadrupole_coupling_size_MHz": 1.27, "highest_NQR_line_MHz": 0.633}, "La": {"Vzz_1e21_V_per_m2": 3.98, "asymmetry": 0.0, "Vzz_axis": "along c", "isotope": "139La", "quadrupole_coupling_size_MHz": 19.8, "highest_NQR_line_MHz": 4.25}, "Se": {"Vzz_1e21_V_per_m2": 0.49, "asymmetry": 0.0}}}, "ground_state": {"method": "r²SCAN+rVV10", "program": "dft", "energy_above_hull_meV_per_atom": 0, "magnetic_order": "none"}, "run_times": {"this_property": ["r²SCAN+rVV10 single point with electric field gradients (4 atoms, 338 k-points): 14 s on 4 vCPUs (Intel Xeon)."]}}